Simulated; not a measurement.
{"formula": "NbOF3", "space_group": "Cmcm", "property": "band gap", "method": {"name": "HSE06, without phonons or spin–orbit coupling, but for the values that name the coupling", "program": "dft"}, "notes": ["Coordinates of k are in the reciprocal axes of the conventional cell."], "structure": {"cell": {"a": 8.184, "b": 5.575, "c": 5.615}, "sites": [["Nb", "4c", 0, 0.2236, 0.25], ["O", "4a", 0, 0, 0], ["F", "4b", 0, 0.5, 0], ["F", "8g", 0.224, 0.2902, 0.25]], "relaxed_in": "r²SCAN+rVV10", "starting_structure": "a calculated one from the Open Quantum Materials Database"}, "values": {"band_gap_eV": 4.04, "gap_type": "direct", "valence_top_at": "zone-boundary point k = (1, 0, 0)", "conduction_bottom_at": "zone-boundary point k = (1, 0, 0)", "least_direct_gap_eV": 4.04, "band_gap_with_spin_orbit_eV": 4.03}, "ground_state": {"method": "r²SCAN+rVV10", "program": "dft", "energy_above_hull_meV_per_atom": 0, "band_gap_eV": 3.05, "magnetic_order": "none"}, "notes_on_the_results": {"notes": ["The gap with spin–orbit coupling is HSE06's, less the 0.01 eV that the coupling takes from the gap in r²SCAN on this structure."], "on_the_method": {"known_error": "In our tests on 35 oxides of early transition metals to which it gave over 4 eV, HSE06's gap was always wider than the measured one, mostly an edge of absorption, by 1.0 eV on average."}}, "run_times": {"this_property": ["HSE06 single point (10 atoms, 48 k-points): 19 s on 16 vCPUs (AMD EPYC).", "r²SCAN single point, 2 runs (10 atoms): 5 s (72 k-points) and 8 s (300 k-points) on 4 vCPUs (AMD EPYC).", "r²SCAN single point with band energies, 2 runs (10 atoms, 72 k-points): 7 s (bands at 4 k-points) and 9 s (bands at 92 k-points) on 4 vCPUs (AMD EPYC).", "r²SCAN+SOC single point with band energies (10 atoms, 72 k-points, with a search for the band edges over many further k-points): 9 s on 16 vCPUs (AMD EPYC).", "Together these used 9.4 vCPU-minutes.", "Of these, the runs added for a study of the band edges with spin–orbit coupling (methods run: r²SCAN, r²SCAN+SOC) used 4.3 vCPU-minutes.", "A calculation may also rest on runs that weren't added for it."]}}